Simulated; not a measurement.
{"formula": "ZnSb2", "space_group": "P2_1/c", "property": "large polarons", "method": {"name": "r²SCAN+rVV10, by Fröhlich's model and Feynman's solution of it, from the band masses, the Born charges and the vibrations at Γ, with the response to a field in r²SCAN", "program": "dft", "known_error": "In our tests on six simple semiconductors and halides, the electrons' coupling lay within 20% of the value that follows from measurements in five (listed by Devreese, arXiv:cond-mat/0004497) and was half of it in CuCl (whose measured phonon we took from memory), and holes, edges of d or f bands and compounds of Pb, Bi or Po weren't tested."}, "notes": ["Spin–orbit coupling is left out. Where an edge is made of the levels of Sb, other than s levels, it can change that carrier's mass severalfold, and the other values change with the mass.", "Masses are in electron masses, at the polar phonons' energy from each band edge, and α is the Fröhlich coupling. The model leaves out short-range forces, which can trap a carrier whatever its α.", "Here k is in the reciprocal vectors of the cell that is given.", "The remaining notes are on the crystal's structure and ground state.", "Without spin–orbit coupling, a narrow gap in r²SCAN+rVV10 of a compound of Sb, Te, Hg or Tl can be too wide as well as too narrow."], "caution": "Some of these results are doubtful; see the notes after them.", "values": {"electron_frohlich_coupling": 0.052, "electron_polaron_binding_meV": 0.9, "electron_polaron_mass_m_e": 0.13, "hole_frohlich_coupling": 0.082, "hole_polaron_binding_meV": 1.5, "hole_polaron_mass_m_e": 0.23, "mean_longitudinal_polar_phonon_meV": 17}, "structure": {"cell": {"a": 10.102, "b": 8.443, "c": 8.788, "beta": 102.55}, "sites": [["Zn", "4e", 0.0888, 0.2488, 0.397], ["Zn", "4e", 0.3857, 0.5993, 0.7217], ["Sb", "4e", 0.0509, 0.7461, 0.3879], ["Sb", "4e", 0.241, 0.5065, 0.9247], ["Sb", "4e", 0.2441, 0.5024, 0.4458], ["Sb", "4e", 0.398, 0.5849, 0.2235]], "relaxed_in": "r²SCAN+rVV10", "starting_structure": "a guess, made by putting other elements into another crystal's structure, and relaxing or resizing it with learned potentials"}, "ground_state": {"method": "r²SCAN+rVV10", "program": "dft", "energy_above_hull_meV_per_atom": 0, "magnetic_order": "none"}, "notes_on_the_results": {"notes": ["ε∞ is 13.90 and ε₀ is 14.9, and 1/ε∞ − 1/ε₀, as a mean over directions, is 0.00482. The longitudinal polar modes that screen most lie between 7 and 26 meV. One mean stands for them only roughly.", "Electrons, at Γ: the conductivity mass is 0.13, and α uses ⟨√m⟩² = 0.13. Summed over the polar modes, α is 0.05, and with a mean phonon of 17 meV the length √(ħ/2mω) is 40.6 Å. The polaron is bound by 0.90 meV, and its mass is 0.13. Another valley at a point near k = (0.5, 0.45, 0), 0.06 eV further from the gap, is left out.", "Holes, at a point near k = (0, 0.33, 0): the conductivity mass is 0.23, and α uses ⟨√m⟩² = 0.32. Summed over the polar modes, α is 0.08, and with a mean phonon of 18 meV the length √(ħ/2mω) is 26.1 Å. The polaron is bound by 1.5 meV, and its mass is 0.23. With the band's anisotropy, the coupling is taken to add to the polaron's mass as α = 0.12 would in a round band. By direction and band, the masses run from about 0.091 to 1.8 or more, so one mass stands for them only roughly. At 0.25 Å⁻¹ from this edge the band is still within 0.02 eV of it, where even the heaviest fitted mass would put it 0.13 eV away. So the band is flatter along that way than the model takes it to be, or has another valley there, and these carriers' values are rough.", "With so narrow a calculated gap, ε∞ and a light band's mass can be far off, and the polarons' values with them."]}, "run_times": {"this_property": ["r²SCAN+rVV10 finite-difference Γ-point phonons with their ground state (24 atoms, 60 k-points): 24 min on 16 vCPUs (Intel Xeon).", "r²SCAN DFPT permittivity and Born charges with their ground state (24 atoms, 60 k-points, further k-points of its own for the field's response): 11 min on 16 vCPUs (AMD EPYC).", "r²SCAN+rVV10 single point with band energies, 5 runs (24 atoms, 36 k-points): from 14 s (bands at 5 k-points) to 78 s (bands at 105 k-points) on 16 vCPUs, summing to 3.2 min.", "Together these used 10 vCPU-hours."]}}